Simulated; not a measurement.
{"formula": "Li2Ac3Tl4", "space_group": "C2/m", "property": "relaxed structure and formation energy", "method": {"name": "r²SCAN", "program": "our DFT code", "known_error": "On alloys and other crystals with few anions or none in our tests, it missed measured formation enthalpies by 0.05 eV per atom and volumes by 1.5% on average."}, "notes": ["DFT took every step of the relaxation. No distortion of lower symmetry was looked for, except any that an order of spins or orbitals brings, so the crystal may be unstable against one.", "The values with spin–orbit coupling rest on a further run, with no atom moved and the spins started along c. All the others leave it out. In our tests on six compounds, our DFT code and VASP differed by 0.01 eV per atom on average in the coupling's effect on the formation energy.", "The hull is built from a list of measured and predicted phases of these elements, in the same method. Most of those were relaxed by a learned potential and then loosely by DFT, which in a few left the potential's cell as it was.", "Without spin–orbit coupling, which lowers free atoms of Tl, Pb, Bi and Po, the cohesive energy is too high.", "The states at the Fermi level are averaged over about 0.1 eV.", "A label such as Ac1 counts that element's sites, in the structure's order.", "The formation energy is relative to bcc Li, fcc Ac and hcp Tl.", "Actinium has no stable isotope, so this crystal is radioactive."], "caution": "Some of these results are doubtful; see the notes after them.", "values": {"formation_energy_eV_per_atom": -0.434, "energy_above_hull_meV_per_atom": 7, "cohesive_energy_eV_per_atom": 2.89, "band_gap_eV": 0.0, "states_at_fermi_level_per_eV_per_atom": 0.45, "unenhanced_sommerfeld_coefficient_mJ_per_K2_per_mol_of_atoms": 1.07, "density_g_per_cm3": 9.18, "volume_Å3_per_atom": 30.39, "magnetic_order": "ferromagnetic", "kind_of_order_is_decided_in_this_method": false, "net_moment_μB_per_formula_unit": 0.72, "formation_energy_with_spin_orbit_eV_per_atom": -0.48, "band_gap_with_spin_orbit_eV": 0.0, "states_at_fermi_level_with_spin_orbit_per_eV_per_atom": 0.47, "dimensions_of_bonding": 3, "is_polar": false, "nearest_neighbours_Å": {"Li–Tl": 2.86, "Ac–Tl": 3.45}, "neighbours": {"Li": "3 Tl (1 at 2.86 and 2 at 2.88 Å) and 6 Ac at 3.50 to 3.60 Å", "Ac1": "8 Tl (2 at 3.46, 2 at 3.56 and 4 at 3.63 Å), 4 Li at 3.60 Å and 2 Ac at 4.08 Å", "Ac2": "8 Tl at 3.45 to 3.96 Å, 4 Li (1 at 3.50, 1 at 3.53 and 2 at 3.58 Å) and 2 Ac at 3.91 and 4.08 Å", "Tl1": "2 Li at 2.88 Å (124° apart), 2 Tl at 3.18 and 3.67 Å and 6 Ac at 3.46 to 3.64 Å", "Tl2": "1 Li at 2.86 Å, 3 Tl (2 at 3.15 and 1 at 3.67 Å) and 6 Ac at 3.45 to 3.96 Å"}, "lowest_mixture_of_other_formulas": [{"formula": "LiAcTl2", "space_group": "R-3m", "share_of_atoms": 0.444, "formation_energy_eV_per_atom": -0.448, "structure_is_from": "Alexandria"}, {"formula": "LiAcTl", "space_group": "Pnma", "share_of_atoms": 0.333, "formation_energy_eV_per_atom": -0.391, "structure_is_from": "OQMD"}, {"formula": "AcTl", "space_group": "Cmcm", "share_of_atoms": 0.222, "formation_energy_eV_per_atom": -0.506, "structure_is_by_analogy": true}], "energy_above_that_mixture_meV_per_atom": 7}, "structure": {"cell": {"a": 11.885, "b": 5.091, "c": 9.84, "beta": 113.24}, "sites": [["Li", "4i", 0.3916, 0, 0.72], ["Ac", "2a", 0, 0, 0], ["Ac", "4i", 0.3354, 0, 0.3428], ["Tl", "4i", 0.0487, 0, 0.371], ["Tl", "4i", 0.2644, 0, 0.914]], "relaxed_in": "r²SCAN", "before_relaxation": {"source": "a calculated one from the Open Quantum Materials Database", "space_group": "C2/m", "cell": {"a": 11.841, "b": 5.158, "c": 9.901, "beta": 115}, "sites": [["Li", "4i", 0.3924, 0, 0.7213], ["Ac", "2a", 0, 0, 0], ["Ac", "4i", 0.3353, 0, 0.3422], ["Tl", "4i", 0.0489, 0, 0.3713], ["Tl", "4i", 0.2663, 0, 0.9161]]}}, "notes_on_the_results": {"notes": ["Started from a learned potential's guess instead, DFT relaxes the crystal into another form, which isn't clearly lower.", "Another structure of this formula, one from OQMD in space group C2/m too but with its atoms arranged differently, lies 7 meV per atom above the crystal.", "The magnetic order is undecided, since the lowest states are too close to rank with confidence. DFT often gives a metal weak moments that the real one lacks, so this one's may not be real."]}, "run_times": {"relaxation_and_ground_state": ["The learned potential PET-MAD, first guess at the structure, which DFT may not use (9 atoms): 10 s on 4 vCPUs (Intel Xeon).", "Our DFT code, r²SCAN single point, 8 runs (9 atoms): from 8 s (120 k-points, light settings) to 41 s (30 k-points, spin-polarised) on 4 vCPUs, summing to 1.9 min.", "Our DFT code, r²SCAN single point, 22 runs: from 8 s (9 atoms, 375 k-points) to 3.0 min (18 atoms, 64 k-points, spin-polarised, light settings) on 16 vCPUs, summing to 17 min.", "Our DFT code, r²SCAN relaxation, 6 runs (9 atoms): from 28 s (144 k-points, 4 steps) to 4.8 min (162 k-points, spin-polarised, 7 steps) on 16 vCPUs, summing to 12 min.", "Our DFT code, r²SCAN single point with band energies (9 atoms, 375 k-points, bands at 252 k-points, spin-polarised): 3.0 min on 16 vCPUs (Intel Xeon).", "Our DFT code, r²SCAN single point with density of states (9 atoms, 81 k-points, 648-point k-mesh for the density of states, spin-polarised): 63 s on 16 vCPUs (Intel Xeon).", "Our DFT code, r²SCAN+SOC single point with density of states (9 atoms, 81 k-points, 648-point k-mesh for the density of states): 4.4 min on 16 vCPUs (Intel Xeon).", "Together these used 10 vCPU-hours."]}}